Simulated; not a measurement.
{"formula": "Ca2Co2Rh3B4", "space_group": "Fmmm", "property": "optical response and colour of a metal", "method": {"name": "r²SCAN", "program": "dft", "known_error": "In our tests on 21 metals, its reflectance near 633 nm missed the measured one by 4 percentage points in the median, but by 19 to 28 in copper, TiN and AuAl₂, and in an earlier test by 38 in VN."}, "notes": ["The spectrum is that of independent particles, without local fields or spin–orbit coupling. The free electrons' damping isn't calculated, but taken as 0.1 eV. The transitions between bands are smeared by 0.1 eV, and their lifetimes, which would smooth peaks and dips, are left out.", "A reflectance is a flat surface's at normal incidence, and the colour is that of its mirror reflection in daylight. They and ε are means over polarisations. The film is free-standing and has that mean ε, and the sunlight is AM1.5G. The sphere is far smaller than the wavelength, and a value for a range is a mean over photon energy.", "The lowest plasmon is taken as the first energy at which ε₁ rises through zero with an ε₂ under 2, or under 5 if that zero is sharp. The strongest peak of energy loss can lie far higher. Over 8 eV ε₁ often grazes zero, so the plasmon can be many eV wide, and another zero could have counted. Its energy hasn't been tested against measurement.", "The remaining notes are on the crystal's structure and ground state.", "r²SCAN puts the magnetic metals Cr, Fe and Co too low in energy beside many of their compounds, so one that has been made can seem unstable, most of all where that element is among its competing phases."], "values": {"unscreened_plasma_energy_of_free_electrons_eV": 3.29, "least_unscreened_plasma_energy_over_polarisations_eV": 2.94, "polarisation_of_plasmon_and_onset": "along c", "lowest_plasmon_eV": 16.81, "interband_onset_eV": null, "reflectance_percent": {"450 nm": 47, "550 nm": 49, "633 nm": 52, "650 nm": 52}, "permittivity_at_633_nm": {"ε1": -0.12, "ε2": 18}, "interband_ε2": {"0.5 eV": 32, "0.75 eV": 28, "1 eV": 27, "1.25 eV": 27, "1.5 eV": 25, "2 eV": 17, "3 eV": 11, "5 eV": 6.2}, "plasmonic_quality_−ε1/ε2_at_633_nm": 0.01, "colour_CIELAB": {"L*": 76, "a*": 1, "b*": 3, "C*": 3}, "sunlight_absorbed_by_an_opaque_piece_percent": 47, "daylight_through_a_10_nm_film_percent": 28, "width_of_hyperbolic_range_eV": 0.0, "absorption_of_a_small_sphere_in_water_um2_per_um3": {"400 to 700 nm": 18, "700 to 1350 nm": 5.4}, "mean_interband_ε2_from_800_to_2500_nm": 27}, "structure": {"cell": {"a": 5.273, "b": 9.733, "c": 10.807}, "sites": [["Ca", "8i", 0, 0, 0.3543], ["Co", "8f", 0.25, 0.25, 0.25], ["Rh", "4a", 0, 0, 0], ["Rh", "8e", 0.25, 0.25, 0], ["B", "16m", 0, 0.163, 0.1381]], "relaxed_in": "r²SCAN", "starting_structure": "a calculated one, made by putting other elements into a structure from the Materials Project or the Crystallography Open Database and relaxing it with the learned potential PET-OMat"}, "ground_state": {"method": "r²SCAN", "program": "dft", "energy_above_hull_meV_per_atom": 33, "magnetic_order": "none"}, "notes_on_the_results": {"notes": ["The free electrons' plasma energy is 3.29 eV (2.9 along a, 3.3 along b and 3.6 along c). The plasmon is given for light polarised along c, where the crystal conducts best. That polarisation's ε₁ first rises through zero at 0.74 eV, but with an ε₂ of 32 that is too damped to count as a plasmon. The lowest zero that is sharp, or has little loss, is the plasmon at 16.81 eV.", "For light polarised along c, the ε₂ of the transitions between bands is already over 1 at 0.3 eV, the lowest energy that is looked at, so no onset is given. A clear window, in which it stays under 1 just above the plasmon, is looked for only where the plasmon lies under 5 eV.", "At 633 nm, by axis, ε is 3.0 + 15i along a, 0.40 + 15i along b and −3.8 + 24i along c. Depending on the polarisation, it reflects 46% along a, 49% along b and 60% along c, a contrast of 14 points.", "The absorption of a small sphere of it in water has no strong, clear peak between 0.5 and 5 eV, but rises to 61 μm² per μm³ by 5 eV. The sphere's plasmon needs ε₁ near −3.5 and a small ε₂.", "From 4.06 eV to 5.93 eV, ε₁ is negative for one polarisation and positive for another, and that is the widest of several such stretches. But to count as hyperbolic it has to be larger in size than ε₂ in both, and no such range is 0.05 eV wide. Within that stretch it comes nearest at 4.24 eV, where ε is −1.5 + 9.2i along a, 2.1 + 7.1i along b and 1.3 + 8.4i along c."]}, "run_times": {"this_property": ["r²SCAN single point with independent-particle optics (11 atoms, 8×8×8 k-mesh, 139 bands, k·p interpolation between the k-points): 1.9 min on 4 vCPUs (AMD EPYC)."]}}